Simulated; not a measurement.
{"formula": "Ca(HF2)F", "space_group": "Cmce", "property": "band gap", "method": {"name": "HSE06, without phonons or spin–orbit coupling, but for the values that name the coupling", "program": "dft"}, "notes": ["Coordinates of k are in the reciprocal axes of the conventional cell."], "caution": "The crystal's structure or ground state is in some doubt; see the notes after the results.", "values": {"band_gap_eV": 9.89, "gap_type": "direct", "valence_top_at": "Γ", "conduction_bottom_at": "Γ", "least_direct_gap_eV": 9.89, "band_gap_with_spin_orbit_eV": 9.89}, "structure": {"cell": {"a": 7.407, "b": 8.372, "c": 6.835}, "sites": [["Ca", "8f", 0, 0.1808, 0.141], ["H", "8d", 0.3238, 0, 0], ["F", "8f", 0, 0.0932, 0.8276], ["F", "16g", 0.1791, 0.1238, 0.4323]], "relaxed_in": "r²SCAN", "starting_structure": "a calculated one from the Alexandria database"}, "ground_state": {"method": "r²SCAN", "program": "dft", "energy_above_hull_meV_per_atom": 20, "band_gap_eV": 8.48, "magnetic_order": "none"}, "notes_on_the_results": {"notes": ["The valence bands are as high at the zone-boundary point k = (0, 1, 0), to within 0.01 eV.", "Spin–orbit coupling doesn't change the gap in r²SCAN on this structure, and so is taken not to change HSE06's.", "The remaining notes are on the crystal's structure and ground state.", "The crystal's relaxation moved far from the starting structure.", "The crystal's relaxation began in space group P2_1/c with 20 atoms in the primitive cell, and ended within 0.03 Å of the higher symmetry of space group Cmce."], "on_the_method": {"known_error": "In our tests on 19 halides to which it gave over 6 eV, HSE06 was 2 eV narrower than the measured gap on average."}}, "run_times": {"this_property": ["HSE06 single point with band energies (20 atoms, 36 k-points, bands at 6 k-points): 12 s on 16 vCPUs (AMD EPYC).", "r²SCAN+SOC single point with band energies (20 atoms, 48 k-points, with a search for the band edges over many further k-points): 24 s on 16 vCPUs (Intel Xeon).", "Together these used 9.6 vCPU-minutes.", "Of these, the runs added for a study of the band edges with spin–orbit coupling (methods run: r²SCAN+SOC) used 6.4 vCPU-minutes.", "A calculation may also rest on runs that weren't added for it."]}}